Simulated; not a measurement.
{"title": "SiH₂(g) + Cl* → SiH₂Cl*, at a surface Ge atom next to Ge on Cl-covered Si(001)-2×1", "sort": "insertion in a surface bond", "process": "epitaxy on Si from the vapour, or its doping, pretreatment or contamination", "equation": "SiH₂(g) + Cl* → SiH₂Cl*", "surface": "Cl-covered Si(001)-2×1: rows of dimers, eight to a cell. Each dangling bond bears Cl. The site is the two atoms of one dimer (Ge and Ge), which each bear Cl. The step takes place at the first of those two atoms. In the equation, * marks a group on the surface.", "molecules": ["silylene"], "series": [{"series": "insertion in a surface bond, as the reaction changes (crystal: Si; face: (001)-2×1; cover of the other sites: Cl; at a surface Ge atom next to Ge)", "what_changes": "the reaction", "here": "SiH₂(g) + Cl* → SiH₂Cl*"}, {"series": "insertion in a surface bond, as the site's atoms change (reaction: SiH₂(g) + Cl* → SiH₂Cl*; crystal: Si; face: (001)-2×1; cover of the other sites: Cl)", "what_changes": "the site's atoms", "here": "at a surface Ge atom next to Ge"}], "method": {"slab": "The slab has 7 atomic layers, and was built at the bulk's r²SCAN+rVV10 lattice constants. Its lowest two layers are held, as is the underside's ending of H. The top's reconstruction and cover were chosen, and weren't tested against others. For this record DFT relaxed all but the 64 held atoms of the slab's 160 (Ge₂Si₁₁₀H₃₂Cl₁₆), in a periodic cell of 15.37 by 15.37 Å at 90° (2.36 nm²) that is 27.5 Å high.", "dft": "Plane-wave PAW DFT in our DFT code, with a cutoff of 510 eV (around which the plane waves fade out), the single k-point (0.25, 0.25), Gaussian smearing of 0.02 eV and a dipole correction. Each gas is one molecule in a box, at the same cutoff. Structures were converged on r²SCAN+rVV10's own forces, to 0.03 eV/Å unless a doubt says otherwise, by our optimiser, in which a learned potential only chooses the next point. Each energy is then a single point with a search for lower electronic states, magnetic ones included. The values in HSE06-D3(BJ), rev-vdW-DF2, RPBE and ωB97M-V are such single points on r²SCAN+rVV10's structures, and not those methods' own minima or saddles. RPBE has no dispersion term, so can put a state that dispersion binds, as it does a large adsorbed molecule, far too high.", "search": "Paths were searched with the potential PET-MAD (PET-MAD-S 1.6, learned from r²SCAN without spin), with D3(BJ) added. From 1 choice of reacting atoms it relaxed 100 poses with the bonds half made, tried to climb from 6 of them to saddles, and drove the bonds from 10 other starts, and found 10 paths, repeats included. 4 of the lowest paths were then tried in DFT. The record gives one that runs downhill from the gas if there is one, and otherwise the lowest, preferring those without side reactions. Each saddle has a negative curvature in DFT, and was followed down on both sides. A lower path, or another reaction altogether, may exist. Any barrier between the gas and the path's start wasn't searched for in DFT.", "clusters": "A value “on a cluster” is the slab's in ωB97M-V, plus the named method's less ωB97M-V's on H10Cl2Ge2Si3, which is cut from each structure around the reacting atoms, with H on its 8 cut bonds. A gas is its own cluster. Those runs are our DFT code's, all-electron and scalar-relativistic, with the functionals in x2c-TZVPPall with added diffuse functions, and with no counterpoise correction. CCSD(T) is on restricted Hartree–Fock orbitals, with a frozen core and frozen natural orbitals, in x2c-TZVPPall, and MP2 adds the step to x2c-QZVPPall with diffuse functions, without extrapolating. Whatever the cluster leaves out, such as most of a molecule's binding by dispersion, stays the hybrid's. As a test of the cut, the change from r²SCAN+rVV10 to ωB97M-V in the reaction energy differs by 0.08 eV between cluster and slab, or 2% of that value.", "zero_point_terms": "They are harmonic, from the vibrations of 8 atoms at and around the reacting bonds, with all the others held. Each is for r²SCAN+rVV10's own states, and needn't suit a method whose value is between others. ", "warnings": "The optimiser's points go through the program's interface for dynamics, which can warn of a trajectory's energy whenever the search jumps to an unrelated structure. A real change of electronic state at a given structure shows against its single point, and is then listed as a doubt."}, "known_errors": ["This sort of step hasn't been checked against measurements. Where 17 of our saddles' energies from the gas were set against experiments, mostly for small molecules on silicon and metals, r²SCAN+rVV10 was off by 0.38 eV on average (70% of their mean size), and too low in 16. On the same structures the error was 0.30 eV (55%) in rev-vdW-DF2, 0.28 eV (51%) in RPBE.", "In 94 random steps of this kind, a second search with two to four times the tries found a path more than 0.1 eV lower, or one with no barrier, in 6, where barriers averaged 1.0 eV. Six slower ones hadn't ended, and neither search can find a mechanism that wasn't among its routes.", "On our structures, mostly of non-metals, VASP's single points repeated 133 of r²SCAN+rVV10's barriers to 0.008 eV on average (1% of their mean size), and 159 reaction energies to 0.012 eV (1%). A finer k-mesh moved such values by under 0.01 eV on average (under 1%), and by 0.17 eV at most.", "Energies are electronic ones, extrapolated to no smearing, with no zero-point, thermal or entropy terms and no spin–orbit coupling. They hold for this slab and coverage, and the slab's size wasn't varied for this case."], "doubts": ["Some of these results are doubtful; see the notes after them."], "reacting_bonds": {"site_and_mechanism": "the Si atom enters the Ge–Cl bond", "bonds_to_form": ["Si161–Ge11", "Si161–Cl159"], "bonds_to_break": ["Ge11–Cl159"]}, "outcome": "One saddle was found on the path.", "values": [{"quantity": "barrier", "definition": "The energy of the saddle less that of the path's start.", "eV": {"r²SCAN+rVV10": 0.02, "CCSD(T) on a cluster": 0.04, "HSE06-D3(BJ)": 0.03, "rev-vdW-DF2": 0.04, "RPBE": 0.03, "ωB97M-V": 0.03}, "agreement": "The slab's 4 methods with dispersion span 0.02 eV.", "zero_point_term_to_add_eV": {"r²SCAN+rVV10": 0.0}}, {"quantity": "saddle's energy from the gas", "definition": "The energy of the saddle less that of the reactants apart. It's negative where the saddle lies below the gas's level.", "eV": {"r²SCAN+rVV10": -1.86, "CCSD(T) on a cluster": -1.55, "HSE06-D3(BJ)": -1.87, "rev-vdW-DF2": -1.75, "RPBE": -0.99, "ωB97M-V": -1.61}, "agreement": "The slab's 4 methods with dispersion agree on the sign, and span 0.26 eV, or 14% of r²SCAN+rVV10's value. RPBE, without dispersion, has the same sign as r²SCAN+rVV10.", "zero_point_term_to_add_eV": {"r²SCAN+rVV10": 0.16}}, {"quantity": "reverse barrier", "definition": "The energy of the saddle less that of the path's end.", "eV": {"r²SCAN+rVV10": 1.47, "CCSD(T) on a cluster": 1.59, "HSE06-D3(BJ)": 1.46, "rev-vdW-DF2": 1.28, "RPBE": 1.64, "ωB97M-V": 1.48}, "agreement": "The slab's 4 methods with dispersion span 0.20 eV, or 14% of r²SCAN+rVV10's value.", "zero_point_term_to_add_eV": {"r²SCAN+rVV10": -0.02}}, {"quantity": "adsorption energy", "definition": "The energy of the path's start less that of the reactants apart. It's negative where the gas binds. In that state Ge11–Si161 formed already, though none of the step's bonds has parted. Only places near the reacting sites were searched.", "eV": {"r²SCAN+rVV10": -1.88, "CCSD(T) on a cluster": -1.59, "HSE06-D3(BJ)": -1.9, "rev-vdW-DF2": -1.79, "RPBE": -1.02, "ωB97M-V": -1.64}, "agreement": "The slab's 4 methods with dispersion agree on the sign, and span 0.26 eV, or 14% of r²SCAN+rVV10's value. RPBE, without dispersion, has the same sign as r²SCAN+rVV10.", "zero_point_term_to_add_eV": {"r²SCAN+rVV10": 0.16}}, {"quantity": "reaction energy", "definition": "The energy of the path's end less that of the reactants apart. It's negative where the step releases energy. The product is the minimum in which this path ends, and may not be the lowest.", "eV": {"r²SCAN+rVV10": -3.32, "CCSD(T) on a cluster": -3.15, "HSE06-D3(BJ)": -3.33, "rev-vdW-DF2": -3.03, "RPBE": -2.63, "ωB97M-V": -3.09}, "agreement": "The slab's 4 methods with dispersion agree on the sign, and span 0.30 eV, or 9% of r²SCAN+rVV10's value. RPBE, without dispersion, has the same sign as r²SCAN+rVV10.", "zero_point_term_to_add_eV": {"r²SCAN+rVV10": 0.18}}], "rate_constants": {"about": "log₁₀ of rates in s⁻¹ over one saddle at one site, by harmonic transition-state theory. Each takes its method's energies, and r²SCAN+rVV10's quantum vibrations of the atoms that the zero-point terms cover, with those under 50 cm⁻¹ raised to that. The spread is that of the methods with dispersion. It isn't the whole error, since tunnelling, other paths, anharmonic motion and the other atoms' entropy are left out. None is given where a barrier is too low for the theory, or from a molecule that the method binds by under 3kT. They haven't been checked against measurements, and aren't rates of growth or etching.", "tables": [{"of": "From the path's start over the saddle. The molecule can desorb instead, so this doesn't rank gases by how readily they react.", "rates": [{"celsius": 400, "log10_per_second": {"r²SCAN+rVV10": null, "CCSD(T) on a cluster": 12.1, "HSE06-D3(BJ)": null, "rev-vdW-DF2": 12.1, "RPBE": null, "ωB97M-V": null}}, {"celsius": 600, "log10_per_second": {"r²SCAN+rVV10": null, "CCSD(T) on a cluster": 12.2, "HSE06-D3(BJ)": null, "rev-vdW-DF2": 12.2, "RPBE": null, "ωB97M-V": null}}, {"celsius": 800, "log10_per_second": {"r²SCAN+rVV10": null, "CCSD(T) on a cluster": 12.2, "HSE06-D3(BJ)": null, "rev-vdW-DF2": 12.2, "RPBE": null, "ωB97M-V": null}}, {"celsius": 1000, "log10_per_second": {"r²SCAN+rVV10": null, "CCSD(T) on a cluster": 12.3, "HSE06-D3(BJ)": null, "rev-vdW-DF2": 12.3, "RPBE": null, "ωB97M-V": null}}]}, {"of": "Backwards from the path's end over the saddle. ", "rates": [{"celsius": 400, "log10_per_second": {"r²SCAN+rVV10": 1.8, "CCSD(T) on a cluster": 0.9, "HSE06-D3(BJ)": 1.9, "rev-vdW-DF2": 3.2, "RPBE": 0.5, "ωB97M-V": 1.7}, "spread_in_decades": 2.3}, {"celsius": 600, "log10_per_second": {"r²SCAN+rVV10": 4.3, "CCSD(T) on a cluster": 3.6, "HSE06-D3(BJ)": 4.4, "rev-vdW-DF2": 5.4, "RPBE": 3.3, "ωB97M-V": 4.2}, "spread_in_decades": 1.8}, {"celsius": 800, "log10_per_second": {"r²SCAN+rVV10": 5.9, "CCSD(T) on a cluster": 5.3, "HSE06-D3(BJ)": 5.9, "rev-vdW-DF2": 6.8, "RPBE": 5.1, "ωB97M-V": 5.8}, "spread_in_decades": 1.5}, {"celsius": 1000, "log10_per_second": {"r²SCAN+rVV10": 7.0, "CCSD(T) on a cluster": 6.5, "HSE06-D3(BJ)": 7.0, "rev-vdW-DF2": 7.7, "RPBE": 6.3, "ωB97M-V": 6.9}, "spread_in_decades": 1.2}]}]}, "notes": ["In the potential, 2 of the 10 paths that were found reached the product with no saddle."], "states": {"about": "All of these are r²SCAN+rVV10's, unless a key names another method. An atom's number is its place in the cell, and a bonded neighbour is any atom within about 1.3 times the sum of the covalent radii, which at a saddle can be a mere contact. Energies count from the surface before the step, with any arriving gas far away. An imaginary wavenumber is from DFT's curvature along a direction that the optimiser's model gave, so its size is a lower limit. Stiff vibrations are the harmonic ones above 1300 cm⁻¹, of the atoms around the reacting bonds alone. Bader's charges are left out where their basins were doubtful, and on a slab with covalent bonds between like atoms, where their signs can mislead. Löwdin's are on another scale, and are too positive by the electrons that their orbitals miss, as their mean shows. A slab's gap and edges are those of the whole thin slab at its k-points, surface states and underside included, so they aren't the material's own. Those points omit Γ, so they can overstate even the slab's gap, and serve only to compare states. Where a molecule has no bound empty level, its LUMO is a state of its box. The dipole is the whole cell's, and is positive where its positive end is on top.", "in_order": [{"state": "the surface before the step", "is": "a minimum", "lengths_Å": {"Ge11–Cl159": 2.16}, "bonded_neighbours_Å": {"Ge11": "Cl159 2.16, Si23 2.40, Si27 2.40, Ge12 2.50", "Cl159": "Ge11 2.16"}, "loewdin_charges_e": {"Ge11": 0.28, "Cl159": -0.21, "mean of all atoms": 0.04}, "gap_eV": {"r²SCAN+rVV10": 1.85, "HSE06-D3(BJ)": 2.32}, "band_edges_from_the_vacuum_eV": {"r²SCAN+rVV10": {"highest_filled": -6.45, "lowest_empty": -4.6}, "HSE06-D3(BJ)": {"highest_filled": -6.78, "lowest_empty": -4.47}}, "dipole_e_Å": -1.29}, {"state": "the arriving gas", "is": "a molecule of SiH₂", "stiff_vibrations_per_cm": [2040, 2044], "bonded_neighbours_Å": {"Si161": "H163 1.52, H162 1.52"}, "loewdin_charges_e": {"Si161": 0.29, "mean of all atoms": 0.05}, "homo_lumo_gap_eV": {"r²SCAN+rVV10": 2.58, "HSE06-D3(BJ)": 3.01}}, {"state": "the path's start", "is": "a minimum", "energy_eV": -1.88, "lengths_Å": {"Si161–Ge11": 2.38, "Si161–Cl159": 3.2, "Ge11–Cl159": 2.39}, "stiff_vibrations_per_cm": [2252, 2284], "bonded_neighbours_Å": {"Ge11": "Si161 2.38, Si23 2.39, Si27 2.39, Cl159 2.39, Ge12 2.63", "Cl159": "Ge11 2.39", "Si161": "H162 1.48, H163 1.48, Cl160 2.16, Ge11 2.38"}, "loewdin_charges_e": {"Ge11": 0.11, "Cl159": -0.4, "Si161": 0.64, "mean of all atoms": 0.04}, "gap_eV": {"r²SCAN+rVV10": 1.61, "HSE06-D3(BJ)": 2.03}, "dipole_e_Å": -0.95, "other_bonds_since_the_reactants": "Cl160–Si161 formed"}, {"state": "the saddle", "is": "a saddle", "energy_eV": -1.86, "lengths_Å": {"Si161–Ge11": 2.34, "Si161–Cl159": 2.83, "Ge11–Cl159": 2.5}, "angles_deg": {"Cl159–Ge11–Si161": 71, "Ge11–Cl159–Si161": 52}, "imaginary_wavenumber_per_cm": 107, "stiff_vibrations_per_cm": [2266, 2300], "bonded_neighbours_Å": {"Ge11": "Si161 2.34, Si27 2.38, Si23 2.38, Cl159 2.50, Ge12 2.56", "Cl159": "Ge11 2.50", "Si161": "H162 1.47, H163 1.47, Cl160 2.25, Ge11 2.34"}, "loewdin_charges_e": {"Ge11": 0.08, "Cl159": -0.42, "Si161": 0.64, "mean of all atoms": 0.04}, "gap_eV": {"r²SCAN+rVV10": 1.61, "HSE06-D3(BJ)": 2.04}, "dipole_e_Å": -1.0, "other_bonds_since_the_reactants": "Cl160–Si161 formed"}, {"state": "the path's end", "is": "a minimum", "energy_eV": -3.32, "lengths_Å": {"Si161–Ge11": 2.39, "Si161–Cl159": 2.04, "Ge11–Cl159": 3.81}, "stiff_vibrations_per_cm": [2241, 2264], "bonded_neighbours_Å": {"Ge11": "Si161 2.39, Si27 2.41, Si23 2.41, Ge12 2.52", "Cl159": "Si161 2.04", "Si161": "H162 1.48, H163 1.48, Cl159 2.04, Ge11 2.39"}, "loewdin_charges_e": {"Ge11": -0.1, "Cl159": -0.22, "Si161": 0.69, "mean of all atoms": 0.04}, "gap_eV": {"r²SCAN+rVV10": 1.86, "HSE06-D3(BJ)": 2.32}, "dipole_e_Å": -1.16}]}, "structures": {"about": "Positions in Å of the reacting groups and the atoms that hold them, with the vacuum along +z. The slab is periodic in its plane, so two bonded atoms may be printed a cell apart. The minima and saddles are r²SCAN+rVV10's.", "the path's start": "Ge11 8.09 7.69 15.13; Ge12 10.69 7.69 14.70; Si23 7.77 5.74 13.78; Si27 7.77 9.63 13.78; Cl159 5.89 7.68 16.06; Cl160 10.94 7.68 17.25; Si161 8.79 7.69 17.41; H162 8.49 8.92 18.17; H163 8.48 6.46 18.17", "the saddle": "Ge11 8.18 7.69 15.04; Ge12 10.72 7.69 14.73; Si23 7.77 5.73 13.76; Si27 7.77 9.64 13.76; Cl159 6.00 7.70 16.28; Cl160 10.87 7.69 17.20; Si161 8.63 7.69 17.34; H162 8.39 8.93 18.10; H163 8.38 6.46 18.11", "the path's end": "Ge11 8.35 7.69 15.14; Ge12 10.86 7.69 14.93; Si23 7.79 5.77 13.80; Si27 7.79 9.61 13.80; Cl159 6.66 7.73 18.56; Cl160 11.86 7.69 16.87; Si161 8.43 7.70 17.53; H162 9.18 8.92 17.88; H163 9.16 6.47 17.89"}, "notes_on_the_results": {"doubts": ["Another proposed path, which might be lower, came to nothing in DFT. It reacted in another way first.", "The single point of the arriving gas has a force of 0.24 eV/Å, where the run that made its structure had 0.01."]}, "run_times": ["relaxations with the learned potential PET-MAD and D3(BJ) (160 atoms): 29 s on 8 vCPUs (AMD EPYC).", "search for the step's paths with the learned potential PET-MAD and D3(BJ) (163 atoms): 1,446 s on 16 vCPUs (AMD EPYC).", "r²SCAN+rVV10 relaxation in our DFT code, with the learned potential PET-MAD choosing the steps, 2 runs (160 to 163 atoms): 53 to 113 s each on 16 vCPUs (AMD EPYC, Intel Xeon).", "r²SCAN+rVV10 single point in our DFT code, with a search for lower electronic states, 5 runs (160 to 163 atoms): 140 to 946 s each on 16 vCPUs (AMD EPYC, Intel Xeon).", "r²SCAN+rVV10 relaxation of a molecule in our DFT code, with the learned potential PET-MAD choosing the steps (3 atoms): 16 s on 8 vCPUs (AMD EPYC).", "r²SCAN+rVV10 single point of a molecule in our DFT code, with a search for lower electronic states (3 atoms): 55 s on 8 vCPUs (AMD EPYC).", "r²SCAN+rVV10 search for saddles and their ends in our DFT code, with the learned potential PET-MAD choosing the steps (163 atoms): 5,237 s on 16 vCPUs (Intel Xeon).", "rev-vdW-DF2 single point of a molecule in our DFT code, with a search for lower electronic states (3 atoms): 14 s on 8 vCPUs (AMD EPYC).", "RPBE single point of a molecule in our DFT code, with a search for lower electronic states (3 atoms): 8 s on 8 vCPUs (AMD EPYC).", "HSE06-D3(BJ) single point of a molecule in our DFT code, with a search for lower electronic states (3 atoms): 20 s on 8 vCPUs (AMD EPYC).", "ωB97M-V single point of a molecule in our DFT code, with a search for lower electronic states (3 atoms): 45 s on 8 vCPUs (AMD EPYC).", "rev-vdW-DF2 single point in our DFT code, with a search for lower electronic states (160 atoms): 111 s on 16 vCPUs (AMD EPYC).", "RPBE single point in our DFT code, with a search for lower electronic states (160 atoms): 87 s on 16 vCPUs (AMD EPYC).", "HSE06-D3(BJ) single point in our DFT code, with a search for lower electronic states (160 atoms): 21 s on one H200.", "ωB97M-V single point in our DFT code, with a search for lower electronic states (160 atoms): 74 s on one H200.", "rev-vdW-DF2 single points on 3 structures in our DFT code, with a search for lower electronic states (163 atoms): 433 s on 16 vCPUs (Intel Xeon).", "RPBE single points on 3 structures in our DFT code, with a search for lower electronic states (163 atoms): 767 s on 16 vCPUs (Intel Xeon).", "HSE06-D3(BJ) single points on 3 structures in our DFT code, with a search for lower electronic states (163 atoms): 2,089 s on 16 vCPUs (AMD EPYC).", "a run of our DFT code that needed more memory (163 atoms): 1,721 s on 16 vCPUs (Intel Xeon).", "ωB97M-V single points on 3 structures in our DFT code, with a search for lower electronic states (163 atoms): 8,487 s on 32 vCPUs (Intel Xeon).", "r²SCAN+rVV10 force constants by finite differences in our DFT code, 4 runs (160 to 163 atoms): 524 to 1,650 s each on 16 vCPUs (AMD EPYC, Intel Xeon).", "r²SCAN+rVV10 force constants by finite differences in our DFT code (3 atoms): 43 s on 8 vCPUs (AMD EPYC).", "single points of a molecule or a capped cluster in HSE06-D3(BJ), ωB97M-V, r²SCAN+rVV10, in a triple-zeta basis, in our DFT code, 5 runs (3 to 17 atoms): 4 to 46 s each on 8 vCPUs (AMD EPYC, AMD EPYC 9755, Intel Xeon).", "CCSD(T) of a molecule or a capped cluster in a triple-zeta basis, with MP2 in a quadruple-zeta one, in our DFT code, 4 runs (14 to 17 atoms): 66 to 138 s each on 16 vCPUs (AMD EPYC, AMD EPYC 9755, Intel Xeon).", "CCSD(T) of a molecule or a capped cluster in a triple-zeta basis, with MP2 in a quadruple-zeta one, in our DFT code (3 atoms): 5 s on 8 vCPUs (AMD EPYC)."]}